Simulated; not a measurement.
{"material": "amorphous SiO₂/largely crystalline HfO₂ with an oxide layer of 50% Dy and 50% Sn", "family": "dipole layers between amorphous silica and largely crystalline hafnia", "design": {"dopant": "Sn", "codopant": "Dy", "share": 50}, "added_cations_1e14_per_cm2": {"Dy": 3.63, "Sn": 3.63}, "method": "Learned potentials made this structure. NEP89 quenched the two films, and PET-MAD relaxed them, and then, with every mass set to 25 u, melted the middle of the stack at 5000 K, held it at 3200 K for 4.5 ps, cooled it to 1400 K in 9 ps and then to 100 K, and relaxed it. r²SCAN in our DFT code at 500 eV (PAW, Γ point, dipole correction) then relaxed it for up to 12 steps, towards 0.12 eV/Å. Atoms tagged 0 stayed where the potentials put them, and those tagged 2 moved as one body. The undoped stacks' and crystalline oxides' values were calculated beforehand in our DFT code, with the same PAW files. A threshold shift is the vacuum step of a blank, which is the same stack with a layer of HfO₂, less this stack's. The learned potential is poor for open 4f shells, so it melted Y in place of Dy, and only the DFT relaxation tells the two apart. There Dy is trivalent, with its 4f electrons held in the core, so their levels are left out of the gap.", "check_against_measurements": "This method missed its check: for six elements, differences between mean shifts were 0.32 V off, where 0.25 was allowed and predicting no change gives 0.44. That supports a large change's direction, and not its size. The other quantities are unchecked. Measured with Dy alone, in other stacks: about −0.25 V from a 1 nm cap, of which an unknown share reached the interface (Van Elshocht et al., Journal of Vacuum Science and Technology B 27, 209, 2009). No measured shift was compared for Sn.", "limits": "There is no silicon channel, gate metal or fixed charge, and the layer was put at the interface by hand. The potentials have no explicit long-range electrostatics. PET-MAD's energies favour large dipoles more than r²SCAN's do, so it probably exaggerates differences between layers. The slab's free faces can set its gap. The melt's height is fixed by an assumed volume for each oxide, which the added thickness mostly repeats.", "note": "This is one small glass. Its step scatters from glass to glass by 0.6 to 1.2 V, depending on the layer, so only the mean of many is a prediction. A state's shares are as our DFT code divides it among the atoms, and another division would give other shares.", "caution": "Some of these results are doubtful; see the notes after them.", "zero_of_the_shifts": "The blank only adds HfO₂ to HfO₂, which should shift nothing, yet its vacuum step lies 0.26 ± 0.05 V from that of the stack with no layer, for an unknown cause. So the zero of these shifts is unsure by about that much, and those from the blank were mostly more negative than the measured ones. This layer's mean shift is negative from the blank and positive from the stack with no layer, so the calculation doesn't show which way it moves a threshold.", "threshold_shift_of_all_cells_V": {"mean": -0.231, "standard_error": 0.069, "cells": 121, "mean_from_the_stack_with_no_layer": 0.03}, "r2SCAN": {"vacuum_step_hafnia_less_silica_eV": -2.303, "slab_gap_eV": 3.433, "highest_filled_state_shares": {"Si": 0.04, "O": 0.95, "Hf": 0.0, "Dy": 0.01, "Sn": 0.0}, "lowest_empty_state_shares": {"Si": 0.0, "O": 0.53, "Hf": 0.26, "Dy": 0.01, "Sn": 0.2}, "threshold_shift_V": 0.462, "largest_force_left_eV_per_angstrom": 0.385, "dopants": {"Dy": {"effective_coordination_number": 5.6, "oxygen_bond_angstrom": 2.297, "share_of_its_oxygens_on_Si": 0.57, "share_of_its_oxygens_on_Hf": 0.61}, "Sn": {"effective_coordination_number": 4.81, "oxygen_bond_angstrom": 2.02, "share_of_its_oxygens_on_Si": 0.14, "share_of_its_oxygens_on_Hf": 0.86}}, "Si_O_Si_bridges": 40, "oxygens_on_one_Si": 16, "O_O_bonds": 0}, "structure_from_the_learned_potentials": {"cell_angstrom": [10.5, 10.5, 29.0], "elements": "Si O O O O Si Si O O O Si O Si O O Si Si O Si Si O O O O O O O Si O O Si O O O O O O O Si O Si Si O O Si O Si O O O O Si O O O O Si O O O Si O O Si O O Si O O Si Si Si O O O O Hf O O Hf Hf O O O O O Hf O O O O O Hf O O O Hf O O O O O O Hf O O Hf Hf Hf O O O O O Hf O O Hf Hf Hf O O Hf O O Hf O O O O Hf Hf O O Hf O Hf O Hf Hf O Hf Hf O O O O O Dy Dy Sn O O Sn Sn O O O Dy O O Dy O O O Sn", "tags": "1111101001001000110101010100110100111100100110101001001000011110010110111121112112111211121211222122111121221212211111122222212121221122221222221111111111111111111111", "positions_angstrom": [[6.908, 9.675, 15.672], [9.118, 0.379, 12.43], [2.696, 8.274, 10.968], [10.252, 10.149, 14.557], [8.221, 4.961, 12.612], [1.683, 9.349, 5.749], [9.158, 6.9, 9.427], [3.358, 4.165, 8.344], [4.925, 0.256, 5.506], [0.968, 9.81, 12.163], [9.61, 0.079, 5.933], [5.833, 0.377, 7.973], [3.324, 1.959, 11.21], [0.012, 7.313, 8.625], [5.95, 8.423, 5.177], [5.747, 9.278, 8.243], [7.87, 2.754, 9.794], [4.276, 2.189, 15.298], [7.364, 8.308, 6.021], [7.58, 0.578, 11.909], [2.105, 6.207, 7.592], [2.535, 3.722, 13.855], [8.967, 1.576, 5.755], [2.367, 0.768, 17.987], [4.511, 8.769, 7.298], [5.718, 8.744, 9.759], [7.072, 8.589, 7.604], [4.584, 9.181, 5.703], [1.887, 2.576, 11.591], [6.774, 7.07, 11.779], [1.116, 0.447, 8.054], [4.522, 2.532, 12.108], [8.209, 4.13, 6.445], [3.106, 8.949, 5.026], [9.475, 8.212, 12.799], [2.703, 0.193, 15.131], [7.535, 1.313, 10.502], [6.854, 9.652, 11.785], [8.014, 2.541, 6.677], [8.266, 6.064, 8.345], [10.102, 9.658, 12.991], [0.682, 6.831, 7.22], [0.907, 7.991, 6.142], [0.466, 2.148, 13.87], [6.918, 8.345, 10.807], [1.533, 2.036, 8.039], [1.262, 3.211, 12.968], [8.243, 2.182, 8.249], [1.929, 5.678, 10.351], [2.145, 10.183, 7.06], [6.48, 2.259, 6.269], [2.066, 9.762, 10.993], [10.131, 0.107, 7.49], [10.202, 5.732, 6.564], [0.258, 4.388, 12.481], [7.892, 6.78, 5.852], [8.597, 5.654, 6.796], [3.987, 2.076, 7.079], [8.492, 9.428, 5.613], [9.594, 5.962, 10.647], [3.132, 3.385, 15.329], [3.945, 6.461, 9.395], [6.706, 3.818, 10.118], [5.31, 1.259, 6.71], [0.48, 10.253, 5.055], [3.614, 1.96, 9.645], [3.064, 2.584, 8.277], [1.448, 10.34, 9.579], [8.327, 8.18, 9.992], [2.675, 5.5, 8.912], [3.214, 6.716, 10.854], [9.436, 4.644, 11.564], [8.936, 3.209, 18.477], [5.375, 10.11, 15.256], [1.905, 9.212, 22.161], [9.175, 6.849, 15.331], [5.44, 0.985, 19.829], [3.772, 5.327, 20.395], [8.903, 9.212, 22.159], [2.312, 9.198, 18.683], [10.484, 7.33, 16.736], [3.655, 8.886, 23.973], [4.767, 6.221, 18.229], [10.101, 5.473, 17.608], [0.645, 2.738, 19.392], [1.9, 1.239, 21.959], [8.082, 7.061, 13.697], [9.355, 7.822, 18.58], [3.525, 10.481, 20.231], [5.404, 3.96, 22.159], [7.052, 5.149, 20.337], [8.905, 3.964, 22.163], [5.099, 7.1, 19.985], [6.46, 5.814, 14.404], [3.653, 1.193, 23.914], [0.153, 6.445, 23.924], [3.655, 10.325, 22.443], [8.031, 3.347, 15.7], [7.154, 6.444, 23.919], [1.905, 3.964, 22.158], [5.571, 0.854, 17.823], [6.963, 10.228, 20.322], [7.446, 5.729, 17.71], [9.333, 1.72, 19.883], [0.156, 3.634, 23.972], [3.989, 2.531, 19.787], [5.404, 7.739, 23.549], [0.153, 10.327, 22.444], [7.542, 2.096, 17.358], [7.152, 3.634, 23.974], [1.582, 7.308, 18.38], [0.153, 8.887, 23.972], [8.902, 1.24, 21.962], [3.331, 7.936, 20.033], [3.092, 6.132, 16.994], [1.902, 2.922, 16.3], [0.739, 9.363, 17.116], [0.358, 3.616, 17.558], [8.626, 5.982, 19.237], [8.903, 7.74, 23.55], [8.905, 6.491, 21.965], [3.655, 6.444, 23.921], [5.403, 2.488, 23.549], [5.401, 1.239, 21.963], [0.153, 1.194, 23.916], [2.225, 1.616, 19.892], [7.152, 8.885, 23.974], [1.659, 6.797, 15.84], [5.402, 6.487, 21.966], [0.066, 5.391, 20.309], [8.904, 2.488, 23.548], [1.903, 7.741, 23.553], [6.014, 3.475, 17.22], [7.02, 7.63, 19.711], [0.154, 5.079, 22.45], [5.405, 9.21, 22.157], [3.655, 5.077, 22.448], [7.154, 1.192, 23.92], [0.919, 0.508, 15.952], [7.154, 5.076, 22.447], [1.902, 6.491, 21.968], [1.904, 2.488, 23.545], [7.155, 10.326, 22.446], [3.654, 3.634, 23.973], [4.1, 6.092, 12.004], [10.069, 1.93, 16.53], [2.171, 4.797, 18.191], [3.263, 0.308, 11.586], [5.952, 4.936, 11.881], [4.72, 0.864, 13.524], [1.91, 6.034, 19.879], [7.68, 0.625, 15.86], [6.9, 1.381, 13.148], [6.843, 4.909, 16.057], [7.891, 9.163, 18.8], [0.323, 0.316, 20.26], [9.207, 3.337, 10.591], [7.361, 8.764, 14.449], [8.893, 1.828, 14.38], [6.882, 2.338, 19.563], [3.734, 9.004, 17.433], [5.46, 4.129, 19.206], [3.861, 4.742, 15.861], [8.641, 0.519, 18.474], [6.974, 8.908, 17.087], [4.061, 0.366, 16.592]]}, "structure_after_r2SCAN": {"cell_angstrom": [10.5, 10.5, 29.0], "elements": "Si O O O O Si Si O O O Si O Si O O Si Si O Si Si O O O O O O O Si O O Si O O O O O O O Si O Si Si O O Si O Si O O O O Si O O O O Si O O O Si O O Si O O Si O O Si Si Si O O O O Hf O O Hf Hf O O O O O Hf O O O O O Hf O O O Hf O O O O O O Hf O O Hf Hf Hf O O O O O Hf O O Hf Hf Hf O O Hf O O Hf O O O O Hf Hf O O Hf O Hf O Hf Hf O Hf Hf O O O O O Dy Dy Sn O O Sn Sn O O O Dy O O Dy O O O Sn", "tags": "1111101001001000110101010100110100111100100110101001001000011110010110111121112112111211121211222122111121221212211111122222212121221122221222221111111111111111111111", "positions_angstrom": [[6.66, 9.193, 15.5], [8.982, -0.12, 12.334], [2.741, 8.209, 10.961], [10.074, 9.837, 14.478], [8.17, 4.793, 12.464], [1.683, 9.349, 5.749], [9.146, 6.897, 9.42], [3.358, 4.165, 8.344], [4.925, 0.256, 5.506], [0.878, 9.539, 12.099], [9.61, 0.079, 5.933], [5.833, 0.377, 7.973], [3.27, 1.871, 11.174], [0.012, 7.313, 8.625], [5.95, 8.423, 5.177], [5.747, 9.278, 8.243], [7.862, 2.641, 9.786], [3.86, 1.46, 15.117], [7.364, 8.308, 6.021], [7.548, 0.376, 11.8], [2.105, 6.207, 7.592], [2.249, 3.25, 13.859], [8.967, 1.576, 5.755], [1.979, -0.044, 17.916], [4.511, 8.769, 7.298], [5.65, 8.651, 9.716], [7.072, 8.589, 7.604], [4.584, 9.181, 5.703], [1.83, 2.526, 11.41], [6.651, 6.936, 11.752], [1.116, 0.447, 8.054], [4.464, 2.405, 12.118], [8.209, 4.13, 6.445], [3.106, 8.949, 5.026], [9.534, 7.755, 12.902], [2.219, -0.624, 15.096], [7.645, 1.136, 10.424], [6.6, 9.568, 11.758], [8.014, 2.541, 6.677], [8.266, 6.064, 8.345], [10.037, 9.271, 12.938], [0.682, 6.831, 7.22], [0.907, 7.991, 6.142], [0.045, 1.992, 13.355], [6.792, 8.226, 10.794], [1.533, 2.036, 8.039], [1.066, 3.047, 12.763], [8.243, 2.182, 8.249], [1.893, 5.66, 10.328], [2.145, 10.183, 7.06], [6.48, 2.259, 6.269], [2.014, 9.651, 10.968], [10.131, 0.107, 7.49], [10.202, 5.732, 6.564], [0.274, 4.393, 12.349], [7.892, 6.78, 5.852], [8.597, 5.654, 6.796], [3.987, 2.076, 7.079], [8.492, 9.428, 5.613], [9.57, 5.924, 10.608], [2.76, 2.675, 15.278], [3.966, 6.398, 9.446], [6.638, 3.596, 10.173], [5.31, 1.259, 6.71], [0.48, 10.253, 5.055], [3.636, 1.905, 9.625], [3.064, 2.584, 8.277], [1.427, 10.292, 9.574], [8.262, 8.126, 10.065], [2.675, 5.5, 8.912], [3.19, 6.627, 10.885], [9.43, 4.564, 11.456], [8.66, 2.625, 18.524], [5.114, 9.46, 14.968], [1.514, 8.453, 21.994], [8.624, 6.115, 15.359], [5.072, 0.374, 19.614], [3.389, 4.55, 20.222], [8.512, 8.453, 21.993], [1.993, 8.441, 18.614], [10.079, 6.651, 16.714], [3.264, 8.127, 23.807], [4.353, 5.585, 18.059], [9.664, 4.859, 17.58], [0.356, 1.98, 19.189], [1.509, 0.481, 21.793], [7.936, 6.685, 13.496], [8.962, 7.16, 18.563], [3.18, 9.766, 20.094], [5.013, 3.202, 21.993], [6.524, 4.467, 20.141], [8.514, 3.205, 21.996], [4.767, 6.324, 19.847], [6.305, 5.284, 14.192], [3.262, 0.434, 23.747], [-0.238, 5.686, 23.758], [3.264, 9.566, 22.276], [8.38, 3.03, 15.733], [6.763, 5.685, 23.752], [1.514, 3.205, 21.991], [4.968, -0.076, 17.707], [6.619, 9.628, 20.164], [7.022, 5.108, 17.698], [9.072, 0.979, 19.764], [-0.234, 2.875, 23.806], [3.63, 1.875, 19.5], [5.013, 6.981, 23.383], [-0.238, 9.568, 22.277], [7.449, 1.611, 17.18], [6.762, 2.875, 23.808], [1.186, 6.593, 18.308], [-0.238, 8.129, 23.806], [8.511, 0.481, 21.796], [3.004, 7.205, 19.93], [2.697, 5.558, 16.826], [1.478, 2.127, 16.16], [0.289, 8.615, 17.112], [-0.04, 3.013, 17.421], [8.229, 5.317, 19.227], [8.512, 6.981, 23.384], [8.514, 5.732, 21.799], [3.264, 5.685, 23.755], [5.012, 1.73, 23.382], [5.01, 0.48, 21.796], [-0.238, 0.435, 23.749], [1.927, 0.913, 19.739], [6.761, 8.126, 23.807], [1.161, 6.072, 15.724], [5.011, 5.728, 21.799], [-0.298, 4.647, 20.185], [8.513, 1.73, 23.382], [1.512, 6.982, 23.387], [6.011, 2.92, 16.676], [6.627, 7.014, 19.622], [-0.237, 4.32, 22.284], [5.014, 8.452, 21.991], [3.264, 4.319, 22.282], [6.764, 0.434, 23.754], [0.608, -0.179, 16.135], [6.764, 4.317, 22.281], [1.512, 5.732, 21.802], [1.513, 1.73, 23.379], [6.764, 9.568, 22.28], [3.263, 2.876, 23.807], [4.005, 5.941, 12.052], [9.668, 1.202, 16.556], [1.74, 4.126, 18.006], [3.172, 0.23, 11.591], [5.784, 4.662, 11.899], [4.823, 0.591, 13.338], [1.553, 5.248, 19.727], [7.276, 0.201, 15.682], [6.931, 1.262, 13.024], [7.129, 4.572, 15.819], [7.512, 8.526, 18.672], [-0.04, -0.454, 20.125], [9.217, 3.274, 10.484], [7.31, 8.391, 14.299], [8.841, 1.363, 14.307], [6.411, 1.721, 19.091], [3.233, 8.068, 17.176], [5.092, 3.497, 18.588], [3.453, 3.972, 15.979], [8.314, -0.133, 18.347], [6.73, 8.354, 16.878], [3.707, -0.573, 16.315]]}, "notes_on_the_results": {"known_limit": "Where our DFT code holds a lanthanide's 4f shell in the core, it uses pslibrary's PAW files with an added f projector. That projector was set by agreement with VASP, so a repeat in VASP isn't wholly independent. "}, "run_times": ["melt and quench of 2 cells with the learned potential PET-MAD, 64 runs (166 atoms): 2,540 to 7,335 s each on 4 vCPUs (AMD EPYC, Intel Xeon).", "r²SCAN relaxation in our DFT code, 127 runs (166 atoms): 110 to 2,167 s each on 16 vCPUs (AMD EPYC, Intel Xeon).", "HSE06 single point in our DFT code, 3 runs (166 atoms): 571 to 743 s each on 16 vCPUs (AMD EPYC)."]}